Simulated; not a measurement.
{"formula": "Ag5AuF2", "space_group": "I4/mmm", "property": "relaxed structure and formation energy", "method": {"name": "r²SCAN", "program": "dft", "known_error": "On compounds other than oxides and halides in our tests, it missed measured formation enthalpies by 0.06 eV per atom and volumes by 1.6% on average. Its competing phases and elements may have used any of our builds. Put on one zero, their energies agreed within 0.13 meV per atom in nine of ten, but about one magnetic run in fifty ended in another state."}, "notes": ["A learned potential took the relaxation's first steps, and DFT finished it. No distortion of lower symmetry was looked for, except any that an order of spins or orbitals brings, so the crystal may be unstable against one.", "The values with spin–orbit coupling rest on a further run, with no atom moved. All the others leave it out.", "The hull is built from a list of measured and predicted phases of these elements, in the same method. Most of those were relaxed by a learned potential and then loosely by DFT, which in a few left the potential's cell as it was.", "In our tests the cohesive energies of 22 transition metals missed by 0.4 eV per atom on average, and a compound carries its elements' errors in proportion.", "The states at the Fermi level are averaged over about 0.1 eV.", "A label such as Ag1 counts that element's sites, in the structure's order.", "The formation energy is relative to fcc Ag, fcc Au and F₂ molecules.", "Our list of phases has no other structure of this formula, so none was compared."], "structure": {"cell": {"a": 4.092, "c": 14.565}, "sites": [["Ag", "2a", 0, 0, 0], ["Ag", "8g", 0, 0.5, 0.1405], ["Au", "2b", 0, 0, 0.5], ["F", "4e", 0, 0, 0.2505]], "relaxed_in": "r²SCAN", "before_relaxation": {"source": "a calculated one from the Alexandria database", "space_group": "I4/mmm", "cell": {"a": 4.16, "c": 14.784}, "sites": [["Ag", "2a", 0, 0, 0], ["Ag", "8g", 0, 0.5, 0.1396], ["Au", "2b", 0, 0, 0.5], ["F", "4e", 0, 0, 0.2504]]}}, "values": {"formation_energy_eV_per_atom": -0.627, "energy_above_hull_meV_per_atom": 28, "cohesive_energy_eV_per_atom": 3.07, "band_gap_eV": 0.0, "states_at_fermi_level_per_eV_per_atom": 0.16, "unenhanced_sommerfeld_coefficient_mJ_per_K2_per_mol_of_atoms": 0.37, "density_g_per_cm3": 10.54, "volume_Å3_per_atom": 15.24, "magnetic_order": "none", "formation_energy_with_spin_orbit_eV_per_atom": -0.625, "band_gap_with_spin_orbit_eV": 0.0, "states_at_fermi_level_with_spin_orbit_per_eV_per_atom": 0.16, "dimensions_of_bonding": 3, "is_polar": false, "nearest_neighbours_Å": {"Ag–F": 2.59, "Ag–Ag": 2.89, "Ag–Au": 2.89}, "neighbours": {"Ag1": "8 Ag at 2.89 Å and 4 Au at 2.89 Å [cuboctahedron]", "Ag2": "4 F (2 at 2.59 and 2 at 2.60 Å), 7 Ag (6 at 2.89 and 1 at 3.19 Å) and 2 Au at 2.89 Å", "Au": "12 Ag at 2.89 Å [cuboctahedron]", "F": "8 Ag (4 at 2.59 and 4 at 2.60 Å) [FAg₈ cube]"}, "lowest_mixture_of_other_formulas": [{"formula": "Ag2F", "space_group": "P-3m1", "share_of_atoms": 0.75, "formation_energy_eV_per_atom": -0.847, "structure_is_from": "the Materials Project"}, {"formula": "AgAu", "space_group": "P4/mmm", "share_of_atoms": 0.25, "formation_energy_eV_per_atom": -0.079, "structure_is_by_analogy": true}], "energy_above_that_mixture_meV_per_atom": 28}, "notes_on_the_results": {"notes": ["Through its 4 F, Ag2 shares a face with 1 Ag, edges with 8 Ag, and corners with 8 Ag (Ag–F–Ag 104 to 180°). That count leaves out Au.", "No lower state came from starting with parallel spins.", "Its electrons could fill whole bands, but these overlap the next by at least 1.12 eV."]}, "run_times": {"relaxation_and_ground_state": ["The learned potential PET-MAD, first guess at the structure, which DFT may not use (8 atoms): 17 s on 4 vCPUs (AMD EPYC).", "r²SCAN single point, 4 runs (8 atoms): from 7 s (72 k-points, spin-polarised) to 10 s (288 k-points, spin-polarised, light settings) on 4 vCPUs (Intel Xeon), summing to 36 s.", "r²SCAN relaxation (8 atoms, 400 k-points, 7 steps): 36 s on 4 vCPUs (Intel Xeon).", "r²SCAN relaxation (8 atoms, 800 k-points, 4 steps): 19 s on 16 vCPUs (Intel Xeon).", "r²SCAN single point with band energies (8 atoms, 400 k-points, bands at 172 k-points): 43 s on 4 vCPUs (Intel Xeon).", "r²SCAN single point with density of states (8 atoms, 147 k-points, 1,176-point k-mesh for the density of states): 9 s on 4 vCPUs (Intel Xeon).", "r²SCAN+SOC single point with density of states (8 atoms, 147 k-points, 1,176-point k-mesh for the density of states): 23 s on 16 vCPUs (Intel Xeon).", "Together these used 21 vCPU-minutes."]}}